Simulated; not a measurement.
{"property": "binding of a point defect to a dislocation", "host": "SiC", "host_structure": "4H", "dislocation": "basal 90° Shockley partial", "burgers_vector": "1/3⟨1-100⟩, 1.78 Å long", "line": "⟨11-20⟩", "glide_plane": "(0001)", "core": "C core", "form": "glide set, with the double-period reconstruction", "defect": "interstitial H", "series": ["Interstitials at the basal 90° Shockley partial (C core; double period) in 4H-SiC, by defect", "Interstitial H at the dislocations of 4H-SiC, by dislocation"], "definition": "The defect's energy in the perfect crystal less that at its best place found at the core, each over the same cell without it, so that a positive value means attraction. The defect is defined by the atoms added and removed, and may take any shape. The main value has the Fermi level at the middle of each method's own gap, and on each side the charge that HSE06 makes stable there, among those found. The cores' own bands keep their filling.", "cell": "A periodic cell of 896 atoms, 12.3 Å long along the line, has two straight dislocations of opposite sign, joined by a ribbon of single Shockley stacking fault. Each lies 19 Å from the nearest other, and the cell was strained to cancel its mean stress, except along the line. The two cores are chemically unlike. One dislocation takes the defect.", "method": "Plane-wave PAW DFT in our DFT code, at 0 K, with no vibrations or spin–orbit coupling. Every run has a cutoff of 330 eV (the middle of its fade, and below the program's default for many elements) and Gaussian smearing of 0.01 eV. r²SCAN relaxed the structures, at its own lattice. The values in HSE06 and a dielectric-dependent r²SCAN hybrid (15.1% exact exchange, which is 1/ε∞ in r²SCAN) are single points on those. Each supercell's energy follows our DFT code's search for lower electronic states, magnetic ones included. The reference is a perfect supercell of 896 atoms with the same length along the line. Forces are under 0.02 eV/Å, at the k-point (¼, ¼, ¼). Charged cells have Kumagai and Oba's correction, with r²SCAN's static permittivity (a mean of 10.0), and the two cells are aligned by the potential at the atoms farthest from the cores. A charge counts only where our own test finds its carriers bound to the defect, and not spread through the cell or along a core. A carrier that only a hybrid's own relaxation would trap is missed.", "search": "At the core the learned potential PET-MAD made 96 relaxations, from unlike hollows and other places and from random leaps. At each charge of the main search another learned potential relaxed 76 starts. DFT relaxed 16 structures: the lowest of those, and at other charges its own lowest and some with a bond opened. The perfect crystal was searched likewise, with 18 in DFT.", "known_errors": "This kind of calculation missed its small check against measurements. In Si, r²SCAN binds neutral O 44% and neutral B 90% more strongly than measured, and neutral Au 53% more weakly, though measurements average over sites. A weaker check of sites, mostly against images of nitride alloys, passed with 9 of 10: in eight cases in GaN, AlN and diamond (four from one experiment) r²SCAN puts the solute on the observed side of the core, as its size alone would, and in GaN it picks the dislocation that gathers more Al, but not the one that gathers more Mg. Binding energies in other hosts, and the charge levels, are unchecked. In 15 repeats, a cell with 1.8 times the atoms changed r²SCAN's binding by 0.025 eV (3%) on average, and by up to 0.08 eV (20%) for a charged dopant in GaAs. In 5, a longer line changed it by 0.016 eV (1%) on average. In 29 random cases, two searches from different seeds, one twice as wide and neither with exchanges of atoms, gave main values within 0.05 eV in 25. For a vacancy and an interstitial in SiC they differed by 0.6 and 0.7 eV (19 and 66%). In 6 cases the energy at some charge differed by over 0.1 eV, so the other charges and the levels are less sure. On 67 bindings in 14 semiconductors, r²SCAN in VASP differed by 0.024 eV (2%) on average, and at most by 0.18 eV (43%), for Cu in InP. That leaves out five in which VASP ended in another spin state, and those in which it gave no value. In 58 tests of r²SCAN, PBEsol and RPBE on small cells, these settings gave forces within 0.5% of those at 600 eV with the default cores.", "charge": {"at_the_core": 0, "in_the_perfect_crystal": 1}, "binding_energy_eV": {"r²SCAN": 2.12, "HSE06": 1.77, "dielectric-dependent r²SCAN hybrid": 2.13}, "agreement": "All find attraction. They span 0.36 eV, or 18% of their mean size.", "by_charge": {"+3": {"r²SCAN at the core": "leaves holes in a band", "r²SCAN in the perfect crystal": "leaves holes in a band"}, "+1": {"r²SCAN at the core": "1 C at 1.11 Å, 0.0 μB", "r²SCAN in the perfect crystal": "1 C at 1.11 Å, 0.0 μB", "binding_eV": {"r²SCAN": 1.32, "HSE06": 1.31}}, "0": {"r²SCAN at the core": "1 C at 1.09 Å, 1.0 μB", "r²SCAN in the perfect crystal": "3 Si + 6 C at 1.89–2.26 Å, 1.0 μB", "binding_eV": {"r²SCAN": 2.7}}, "−1": {"r²SCAN at the core": "1 C at 1.09 Å, 0.0 μB", "r²SCAN in the perfect crystal": "4 Si at 1.78–1.81 Å, 0.0 μB", "binding_eV": {"r²SCAN": 1.82, "HSE06": 1.69}}, "−2": {"r²SCAN at the core": "1 C at 1.09 Å, 1.0 μB, but not stable while the clean core is neutral, so the core itself may hold these carriers", "r²SCAN in the perfect crystal": "not calculated"}, "−3": {"r²SCAN at the core": "leaves electrons in a band", "r²SCAN in the perfect crystal": "leaves electrons in a band"}}, "charge_levels": {"about": "Transitions between the charges that count, in eV above the perfect crystal's valence edge, so with no shallow, hydrogen-like ones. HSE06 has only the charges that r²SCAN makes stable in or near its gap, at the core or in the crystal. The core's are given only within the window in which the clean core stays neutral, as judged by the clean array's bands and by opening a bond to trap two carriers.", "r²SCAN": {"crystal's_gap": 2.61, "in_the_perfect_crystal": {"+1/−1": 1.35}, "window": [0.48, 2.4], "at_the_core": {"0/−1": 1.69}, "binding_eV_with_the_Fermi_level_at_the_window's_ends": [1.32, 1.82]}, "HSE06": {"crystal's_gap": 3.14, "in_the_perfect_crystal": {"+1/−1": 1.77}, "window": [0.49, 2.91], "at_the_core": {"+1/0": 1.11, "0/−1": 2.05}, "binding_eV_with_the_Fermi_level_at_the_window's_ends": [1.31, 1.69]}}, "by_place": {"about": "r²SCAN's binding at each unlike place that it relaxed, with the charge +1 there and in the perfect crystal. It leaves out 3 where the defect didn't hold that charge or the other dislocation changed, which may be lower.", "columns": ["x from the core's middle (Å)", "y", "the clean site's volume (% over the crystal's)", "nearest atoms", "binding (eV)"], "rows": [[-1.9, 0.5, 1.0, "1 C at 1.11 Å", 1.32], [1.8, 0.4, 0.8, "1 C at 1.11 Å", 1.19]]}, "structures_in_r²SCAN": {"about": "Of the main states. Atoms are given in Å from the guest, with z along the line, and at the core y normal to (0001). The crystal's nearest neighbours are 1.89 Å apart. An interstitial's clean site is the six nearest atoms of the clean cell. A Löwdin charge depends on its basis, and suits only a comparison of the two places.", "clean_core": {"period_ang": 6.16, "in_6.16_ang_of_line": {"rings_of_3_4_5_or_7_atoms": {"5": 4, "7": 8}, "atoms_without_their_four_usual_neighbours": {"C bonded to 1 C and 3 Si": 4}}, "shortest_and_longest_bonds_ang": {"Si–C": [1.82, 2.0], "C–C": [1.68, 1.69]}, "least_and_greatest_bond_angle_deg": [92, 136]}, "at_the_core": {"ang_from_the_core's_middle": 1.4, "side": "level with its middle", "clean_site's_Voronoi_volume_percent_over_the_crystal's": -0.9, "electron's_potential_energy_at_the_clean_site_over_the_far_atoms'_eV": -0.22, "nearest_atoms": "1 C at 1.09 Å", "host_atoms_that_moved_over_0.3_bonds": 1, "Lowdin_charge_e": 0.17, "moment_added_to_the_cell_muB": 1.0, "guest's_Hirshfeld_moment_muB": 0.02, "atoms": ["H 0.00 0.00 0.00", "C 1.07 -0.22 0.00", "C -1.43 -0.31 1.28", "Si -2.07 0.48 -0.25", "Si 1.13 -2.07 -0.02", "Si 1.72 0.51 -1.55", "Si 1.70 0.51 1.57", "C -1.51 2.33 -0.08", "C -2.03 -0.26 -2.09", "Si -1.44 -2.15 1.44", "Si 0.39 2.94 -0.02", "Si -1.00 0.49 2.87", "Si -1.51 -2.09 -1.68", "C 0.26 -2.66 -1.56", "C 0.30 -2.72 1.51", "C 1.38 2.40 1.53", "C 0.89 -0.15 -3.04", "C 1.39 2.40 -1.55", "C 0.81 -0.13 3.09"]}, "in_the_perfect_crystal": {"nearest_atoms": "1 C at 1.11 Å", "host_atoms_that_moved_over_0.3_bonds": 0, "Lowdin_charge_e": 0.27, "moment_added_to_the_cell_muB": 0.0, "charge_correction_eV": 0.07, "atoms": ["H 0.00 0.00 0.00", "C 1.11 0.10 0.00", "Si 0.25 0.82 -1.66", "Si 0.25 0.82 1.67", "C -1.51 0.15 -1.54", "C -1.51 0.15 1.55", "Si 1.17 -1.84 0.00", "Si -2.42 0.78 0.00", "Si -1.52 -1.76 -1.54", "Si -1.52 -1.76 1.55", "C 0.26 -2.39 -1.54", "C 0.26 -2.39 1.54", "Si 2.94 0.79 0.00", "C 0.26 2.67 -1.54", "C 0.26 2.67 1.55", "C 1.16 0.14 -3.11", "C 1.16 0.14 3.11", "Si -0.64 3.29 0.00", "C -2.40 -2.38 0.00"]}}, "run_times": ["r²SCAN relaxation of the host alone in the dipole's cell, with a search for lower electronic states, in our DFT code (896 atoms): 516 s on 32 vCPUs (AMD EPYC).", "a search of a defect's sites and shapes, with the learned potential PET-MAD, 2 runs (896 atoms): 767 to 936 s each on 16 vCPUs (AMD EPYC).", "r²SCAN relaxation of the defect in the dipole's cell, with a search for lower electronic states, in our DFT code, 13 runs (897 atoms): 763 to 5,633 s each on 32 vCPUs (AMD EPYC).", "relaxations with a learned potential, and not DFT, 11 runs (897 atoms): 14 to 46 s each on one shared H100.", "r²SCAN relaxation of the defect in the dipole's cell, with a search for lower electronic states, in our DFT code, 3 runs (897 atoms): 55 to 79 s each on one H100.", "r²SCAN relaxation of the host after the guest has left, in the dipole's cell, with a search for lower electronic states, in our DFT code (896 atoms): 35 s on one H100.", "r²SCAN relaxation of the host after the guest has left, in the dipole's cell, with a search for lower electronic states, in our DFT code, 2 runs (896 atoms): 1,125 to 1,241 s each on 32 vCPUs (AMD EPYC, Intel Xeon).", "HSE06 single point of the defect in the dipole's cell, with a search for lower electronic states, in our DFT code, 3 runs (897 atoms): 64 to 67 s each on one H100.", "HSE06 single point of the host alone in the dipole's cell, with a search for lower electronic states, in our DFT code (896 atoms): 58 s on one H200.", "HSE06 single point of the defect in the dipole's cell, with a search for lower electronic states, in our DFT code (897 atoms): 58 s on one H200.", "r²SCAN relaxation of carriers that the clean core traps, in the dipole's cell, with a search for lower electronic states, in our DFT code, 2 runs (896 atoms): 707 to 1,144 s each on 32 vCPUs (AMD EPYC).", "HSE06 single point of carriers that the clean core traps, in the dipole's cell, with a search for lower electronic states, in our DFT code (896 atoms): 91 s on one H200.", "dielectric-dependent r²SCAN hybrid single point of the defect in the dipole's cell, with a search for lower electronic states, in our DFT code (897 atoms): 84 s on one H100.", "dielectric-dependent r²SCAN hybrid single point of the host alone in the dipole's cell, with a search for lower electronic states, in our DFT code (896 atoms): 86 s on one H100.", "r²SCAN relaxation of the host alone in the perfect supercell, with a search for lower electronic states, in our DFT code (896 atoms): 455 s on 32 vCPUs (AMD EPYC).", "r²SCAN relaxation of the defect in the perfect supercell, with a search for lower electronic states, in our DFT code, 18 runs (897 atoms): 597 to 2,371 s each on 32 vCPUs (AMD EPYC, Intel Xeon).", "HSE06 single point of the defect in the perfect supercell, with a search for lower electronic states, in our DFT code, 2 runs (897 atoms): 56 to 58 s each on one H200.", "HSE06 single point of the host alone in the perfect supercell, with a search for lower electronic states, in our DFT code (896 atoms): 61 s on one H200.", "dielectric-dependent r²SCAN hybrid single point of the defect in the perfect supercell, with a search for lower electronic states, in our DFT code (897 atoms): 80 s on one H200.", "dielectric-dependent r²SCAN hybrid single point of the host alone in the perfect supercell, with a search for lower electronic states, in our DFT code (896 atoms): 88 s on one H100."]}